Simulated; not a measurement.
{"formula": "AuInS", "space_group": "P2_1/c", "property": "self-trapping of a carrier as a small polaron", "of": {"carrier": "hole"}, "method": {"name": "r²SCAN supercell at one k-point, searched from several distortions in PBEsol, with the carrier's self-interaction avoided by taking its energy from an orbital of the distorted, neutral cell and its forces from a run with a twentieth of it", "program": "VASP 6.6.1, with our DFT code for the permittivities", "known_error": "In 34 cases in oxides and halides, of which only three were free holes, it agreed with measurement on whether a carrier traps itself."}, "notes": ["A starting distortion around a single atom was calculated for In, S and Au.", "The values leave out spin–orbit coupling.", "The remaining notes are on the crystal's structure and ground state.", "The gap in r²SCAN is typically 20 to 30% too narrow, by our tests."], "structure": {"cell": {"a": 6.608, "b": 6.419, "c": 7.206, "beta": 114.58}, "sites": [["Au", "4e", 0.2342, 0.2417, 0.2561], ["In", "4e", 0.3674, 0.6139, 0.1963], ["S", "4e", 0.1397, 0.6263, 0.8017]], "relaxed_in": "r²SCAN", "starting_structure": "a calculated one from the Alexandria database"}, "values": {"trapping_energy_eV": 0.0}, "ground_state": {"method": "r²SCAN", "program": "our DFT code", "energy_above_hull_meV_per_atom": 42, "magnetic_order": "none"}, "notes_on_the_results": {"notes": ["The supercell has 48 atoms, and its images lie 9.9 Å apart. In that cell, at one mean-value k-point, away from Γ, VASP relaxed six starting distortions with PBEsol, in which none bound the hole, and then the likeliest of them with r²SCAN. In r²SCAN, at that k-point, the undistorted cell's highest filled orbital is 42% on S, 32% on Au and 26% on In, counting only what lies within spheres about the atoms.", "No self-trapped hole was found. From the likeliest starting structure it spread too far to count as localised in both functionals, even when the forces that it exerts on the atoms were artificially increased. So the trapping energy is given as 0. A large polaron, wider than the cell, isn't ruled out."]}, "run_times": {"this_property": ["Our DFT code, r²SCAN single point (12 atoms, 36 k-points): 12 s on 4 vCPUs (Intel Xeon).", "Our DFT code, r²SCAN DFPT Γ-point phonons, permittivity and Born charges with their ground state (12 atoms, 90 k-points, 7×7×7 k-mesh for the density and further k-points of its own for the field's response): 2.1 min on 16 vCPUs (AMD EPYC)."]}}